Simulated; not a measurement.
{"subject": "A step of wet etching: the Si–O bond of Si(OSiH₃)₂(OCH₃)–OSiH₃, attacked in water by HF with H₃O⁺, with 3 further water molecules", "context": "The cluster is a free molecule that stands for one site of SiO₂, with no lattice to hold it. The etchant is met in acidified HF. Clusters and etchants are crossed systematically, so this needn't be a workable etch, and one step's rate isn't a film's etch rate.", "cluster_smiles": "CO[Si:1](O[SiH3])(O[SiH3])[O:2][SiH3]", "etchant_smiles": "[FH:3].[OH3+]", "numbered_atoms": "1 is the centre, 2 leaves it, and 3 or an atom like it attacks. Protons on N, O, S and halogens are free to move, so the names are of the starting forms.", "total_charge": 1, "method": {"search": "A learned potential (OrbMol-v2), with a correction for the solvent that we fitted to DFT, searched at random for the complexes, intermediates and saddles, with protons passing directly or by way of the other molecules. It kept only paths on which the named etchant breaks the named bond, though a water may bind the centre too, and which leave the cluster's other bonds whole. So an attack by another of the molecules, on another bond or on a capping group may be faster. Most of that search ran on a quicker network that we taught to copy the potential, which then refined the lowest. All structures are closed shells, so no path by way of radicals, or of the solid's own electrons and holes, was searched.", "structures_and_vibrations": "B3LYP-D4 in PySCF, in a C-PCM continuum of water with SMD's radii (but at least 2 Å for metals), then converged the lowest candidates, followed each saddle downhill to both its ends by relaxations in short steps, and gave the vibrations, by differences of its forces. Its basis is def2-SVP on H to F, and def2-TZVP on heavier atoms without the main groups' f functions, with diffuse functions on N, chalcogens and halogens. Every structure, vibration and energy here is from DFT or beyond. ", "energies": "Final energies are single points by PySCF, in the def2-TZVPD basis with density fitting, in SMD's continuum of water at 25 °C, with SMD18's radii for Br and I and at least 2 Å for each metal. Elements past Kr have def2's scalar-relativistic core potentials, and there is no other relativity, no spin–orbit coupling and no counterpoise correction. The second continuum is C-PCM, with 1.2 times the van der Waals radii (1.32 Å for H, and at least 2.4 Å for metals) and no surface tensions. The values in a vacuum are on the same structures. There most ions with two or more negative charges don't bind their last electrons, which only the basis holds in. CCSD(T) is a composite estimate of its basis limit in a vacuum, with ωB97M-V's solvation energy added: Hartree–Fock in quadruple zeta, MP2's correlation extrapolated from triple and quadruple zeta (both by PySCF), and Psi4's DLPNO-CCSD(T) less its local MP2 in triple zeta, with its normal cut-offs, but for a tight one on pairs and looser ones on triples. The bases are jun-cc-pV(n+d)Z for H, B to F and Al to Cl, cc-pwCVnZ for the d block, and aug-cc-pwCVnZ less its highest diffuse shell for the heavier p block, with core potentials from Cu on. The d block's outer cores and the heavier p block's d shells are correlated, and other cores are frozen. On 14 small reactions of ours, the local approximation was 0.014 eV (0.6% of their mean size) from canonical CCSD(T) on average, and at most 0.04 eV (3%), and bound every complex a little too weakly.", "charges_and_bond_orders": "Charges, Wiberg's bond orders (both in intrinsic atomic orbitals) and frontier levels are ωB97M-V's in SMD. Atoms are numbered by their lines in that point's own structure, and angles are in degrees.", "free_energies": "A free energy adds to each method's energy the zero-point and thermal terms of a rigid rotor and harmonic oscillator, with Grimme's free-rotor entropy for soft modes, at 1 mol/L. Each state is the lowest arrangement that was found for it, with no symmetry number or entropy of conformers, so values are for one bond. Changes of conformer and of hydrogen bonds, the moves of protons away from an intermediate's centre or within the reactants' and products' complexes, and a metal's uptake of water are all taken to be fast.", "barriers_and_rates": "The barrier is the largest rise in free energy along the path, from the separate reactants, their complex, or any intermediate that is reached before that rise's top. B3LYP-D4, with estimated thermal terms, judges which minima off the path are so reached. But where such a minimum seemed deep enough to raise the barrier, and its way in lay within about 30 kJ/mol of that top, ωB97M-V at 25 °C settles it for all methods. Every method's barrier is along the path that is lowest by ωB97M-V, which needn't be its own lowest. Rates are Eyring's, with no tunnelling or recrossing. The continuum is that of pure water at 25 °C at every temperature, which is a rough stand-in for a hot or concentrated bath, and its own entropy is counted in the energy. Bringing molecules together costs a gas's entropy here, so a barrier from the separate reactants probably grows too fast with temperature, by roughly 15 kJ/mol in 100 K, and these rates give no reliable activation energy."}, "known_errors": "These calculations missed their check against measurements, in every method. On 31 measured rates of molecules in water, ωB97M-V's barriers are 13 kJ/mol (17%) off on average, which is over a hundredfold in rate. It orders 49 of 53 clearly different pairs of molecules' rates rightly, but its differences are about as far off as the measured ones are large. Against 19 etch rates of Si, Ge and their compounds, each taken as one site's barrier, it's 27 kJ/mol (30%) off, and orders only 16 of 21 clear pairs rightly, so it doesn't predict selectivities. Its 22 activation energies are 30 kJ/mol (51%) too low on average. No molecule tested an oxidation, fluoride's attack on Si, or any bond of Si or Ge but Si–O, and nothing tested HfO₂, ZrO₂, a low-k film or any III–V compound but AlN. For Si–O bonds, ωB97M-V's barriers are 13 kJ/mol (19%) too high on average for four methylsiloxanes with H₃O⁺ and OH⁻, but 30 (30%) too low against six etch rates of silica. In our own tests, three new searches in place of the one, with an earlier and less thorough way of following them up, moved 102 barriers by 4 kJ/mol (6%) on average, 13 of them by over 10, and by at most 26. Converging and vibrating the structures again in a triple-zeta basis on every atom moved 21 smaller cases' barriers by 1.2 kJ/mol (1.4%) on average, and by at most 4. The forces leave out the grid's response. Adding it, on a finer grid, moved 34 structures' free energies by 0.3 kJ/mol on average (0.4% of a typical barrier), and by at most 3.", "separate_reactants": {"about": "The zero of every level is the cluster alone at 1 mol/L, and the etchant together with its waters at 1 mol/L, each in the continuum. That leaves out the coming together of HF and H₃O⁺ from a dilute bath, whose free energy is +21 kJ/mol by ωB97M-V at 1 mol/L, from three waters round each.", "cluster": {"centre": "Si3", "centre's_charge": 1.95, "centre's_neighbours": [{"atoms": "Si3–O8", "group": "O(Si), which leaves", "length_ang": 1.622, "bond_order": 0.72, "charge": -1.02, "hydrogen_bonds_accepted": 0}, {"atoms": "Si3–O2", "group": "O(C)", "length_ang": 1.626, "bond_order": 0.74, "charge": -0.76, "hydrogen_bonds_accepted": 0, "angle_from_the_leaving_atom": 110}, {"atoms": "Si3–O4", "group": "O(Si)", "length_ang": 1.621, "bond_order": 0.73, "charge": -1.01, "hydrogen_bonds_accepted": 0, "angle_from_the_leaving_atom": 109}, {"atoms": "Si3–O6", "group": "O(Si)", "length_ang": 1.615, "bond_order": 0.74, "charge": -1.01, "hydrogen_bonds_accepted": 0, "angle_from_the_leaving_atom": 111}], "highest_filled_eV": -10.822, "lowest_empty_eV": 0.774}, "etchant_with_its_waters": {"molecules": "HF + H₃O⁺ + 3 H₂O", "highest_filled_eV": -12.274, "imaginary_modes_counted_as_real_per_cm": ["30i"]}}, "mechanism": "associative: the centre takes a new group, and the bond breaks afterwards", "lowest_path_found": [{"point": "the reactants' complex", "molecules": "Si₄CH₁₂O₄ + HF + H₃O⁺ + 3 H₂O", "free_energy_at_25_C_kJ_per_mol": {"ωB97M-V": 22.1, "PBE0-D3(BJ)": 17.4, "r²SCAN-D4": 19.5, "LC-ωPBE-D3(BJ)": 21.3, "ωB97M-V in C-PCM": 21.3}, "energy_without_thermal_terms_by_ωB97M-V_kJ_per_mol": -40.0, "centre": "Si3", "centre's_charge": 1.94, "centre's_neighbours": [{"atoms": "Si3–O8", "group": "O(Si), which leaves", "length_ang": 1.636, "bond_order": 0.7, "charge": -1.0, "hydrogen_bonds_accepted": 1}, {"atoms": "Si3–O2", "group": "O(C)", "length_ang": 1.642, "bond_order": 0.7, "charge": -0.72, "hydrogen_bonds_accepted": 1, "angle_from_the_leaving_atom": 109}, {"atoms": "Si3–O4", "group": "O(Si)", "length_ang": 1.61, "bond_order": 0.76, "charge": -1.0, "hydrogen_bonds_accepted": 0, "angle_from_the_leaving_atom": 107}, {"atoms": "Si3–O6", "group": "O(Si)", "length_ang": 1.603, "bond_order": 0.77, "charge": -1.0, "hydrogen_bonds_accepted": 0, "angle_from_the_leaving_atom": 110}]}, {"point": "saddle 1", "what": "Between the two ends of its descents, Si3–F10 forms, H27 moves from F10 to O13, H31 moves from O12 to O2 and H33 moves from O13 to O14.", "unstable_mode_per_cm": "242i", "that_mode_mostly_changes": ["F10–H27", "Si3–F10", "O13–H27", "O12–H31"], "free_energy_at_25_C_kJ_per_mol": {"ωB97M-V": 61.8, "PBE0-D3(BJ)": 70.2, "r²SCAN-D4": 61.8, "LC-ωPBE-D3(BJ)": 67.0, "ωB97M-V in C-PCM": 61.5}, "energy_without_thermal_terms_by_ωB97M-V_kJ_per_mol": -8.6, "centre": "Si3", "centre's_charge": 1.92, "centre's_neighbours": [{"atoms": "Si3–O8", "group": "O(Si), which leaves", "length_ang": 1.602, "bond_order": 0.77, "charge": -1.0, "hydrogen_bonds_accepted": 0}, {"atoms": "Si3–O2", "group": "OH(C)", "length_ang": 1.75, "bond_order": 0.51, "charge": -0.59, "hydrogen_bonds_accepted": 0, "angle_from_the_leaving_atom": 96}, {"atoms": "Si3–O4", "group": "O(Si)", "length_ang": 1.623, "bond_order": 0.74, "charge": -1.0, "hydrogen_bonds_accepted": 1, "angle_from_the_leaving_atom": 116}, {"atoms": "Si3–O6", "group": "O(Si)", "length_ang": 1.605, "bond_order": 0.77, "charge": -1.0, "hydrogen_bonds_accepted": 0, "angle_from_the_leaving_atom": 121}, {"atoms": "Si3–F10", "group": "F", "length_ang": 2.313, "bond_order": 0.16, "charge": -0.58, "hydrogen_bonds_accepted": 1, "angle_from_the_leaving_atom": 83}], "other_changing_bonds": [{"atoms": "O2–H31", "length_ang": 1.098, "bond_order": 0.53}, {"atoms": "F10–H27", "length_ang": 1.175, "bond_order": 0.37}, {"atoms": "O12–H31", "length_ang": 1.356, "bond_order": 0.3}, {"atoms": "O13–H27", "length_ang": 1.174, "bond_order": 0.45}, {"atoms": "O13–H33", "length_ang": 1.022, "bond_order": 0.66}, {"atoms": "O14–H33", "length_ang": 1.565, "bond_order": 0.17}]}, {"point": "intermediate 1", "what": "an adduct", "molecules": "Si₄CH₁₃O₄F + H₃O⁺ + 3 H₂O", "free_energy_at_25_C_kJ_per_mol": {"ωB97M-V": 22.5, "PBE0-D3(BJ)": 34.0, "r²SCAN-D4": 28.7, "LC-ωPBE-D3(BJ)": 28.4, "ωB97M-V in C-PCM": 30.4}, "energy_without_thermal_terms_by_ωB97M-V_kJ_per_mol": -58.6, "centre": "Si3", "centre's_charge": 1.91, "centre's_neighbours": [{"atoms": "Si3–O8", "group": "O(Si), which leaves", "length_ang": 1.663, "bond_order": 0.68, "charge": -1.0, "hydrogen_bonds_accepted": 1}, {"atoms": "Si3–O2", "group": "OH(C)", "length_ang": 1.894, "bond_order": 0.38, "charge": -0.55, "hydrogen_bonds_accepted": 0, "angle_from_the_leaving_atom": 88}, {"atoms": "Si3–O4", "group": "O(Si)", "length_ang": 1.643, "bond_order": 0.71, "charge": -1.01, "hydrogen_bonds_accepted": 0, "angle_from_the_leaving_atom": 117}, {"atoms": "Si3–O6", "group": "O(Si)", "length_ang": 1.643, "bond_order": 0.71, "charge": -1.01, "hydrogen_bonds_accepted": 0, "angle_from_the_leaving_atom": 120}, {"atoms": "Si3–F10", "group": "F", "length_ang": 1.713, "bond_order": 0.49, "charge": -0.61, "hydrogen_bonds_accepted": 0, "angle_from_the_leaving_atom": 93}]}, {"point": "saddle 2", "what": "Between the two ends of its descents, H30 moves from O2 to O11 and H31 moves from O12 to O8.", "unstable_mode_per_cm": "340i", "that_mode_mostly_changes": ["O12–H31", "O8–H31"], "free_energy_at_25_C_kJ_per_mol": {"ωB97M-V": 47.1, "PBE0-D3(BJ)": 54.1, "r²SCAN-D4": 45.5, "LC-ωPBE-D3(BJ)": 50.7, "ωB97M-V in C-PCM": 54.6}, "energy_without_thermal_terms_by_ωB97M-V_kJ_per_mol": -25.9, "centre": "Si3", "centre's_charge": 1.91, "centre's_neighbours": [{"atoms": "Si3–O8", "group": "OH(Si), which leaves", "length_ang": 1.835, "bond_order": 0.44, "charge": -0.89, "hydrogen_bonds_accepted": 0}, {"atoms": "Si3–O2", "group": "O(C)", "length_ang": 1.692, "bond_order": 0.63, "charge": -0.68, "hydrogen_bonds_accepted": 1, "angle_from_the_leaving_atom": 86}, {"atoms": "Si3–O4", "group": "O(Si)", "length_ang": 1.649, "bond_order": 0.7, "charge": -1.01, "hydrogen_bonds_accepted": 0, "angle_from_the_leaving_atom": 90}, {"atoms": "Si3–O6", "group": "O(Si)", "length_ang": 1.655, "bond_order": 0.68, "charge": -1.0, "hydrogen_bonds_accepted": 0, "angle_from_the_leaving_atom": 87}, {"atoms": "Si3–F10", "group": "F", "length_ang": 1.703, "bond_order": 0.51, "charge": -0.61, "hydrogen_bonds_accepted": 0, "angle_from_the_leaving_atom": 177}], "other_changing_bonds": [{"atoms": "O2–H30", "length_ang": 1.407, "bond_order": 0.24}, {"atoms": "O8–H31", "length_ang": 1.156, "bond_order": 0.46}, {"atoms": "O11–H30", "length_ang": 1.069, "bond_order": 0.58}, {"atoms": "O12–H31", "length_ang": 1.265, "bond_order": 0.37}]}, {"point": "intermediate 2", "what": "an adduct", "molecules": "Si₄CH₁₃O₄F + H₃O⁺ + 3 H₂O", "free_energy_at_25_C_kJ_per_mol": {"ωB97M-V": 38.6, "PBE0-D3(BJ)": 48.7, "r²SCAN-D4": 45.7, "LC-ωPBE-D3(BJ)": 44.3, "ωB97M-V in C-PCM": 43.2}, "energy_without_thermal_terms_by_ωB97M-V_kJ_per_mol": -40.1, "note": "It's the same molecule as intermediate 3, but for its conformer and any protons away from the centre, with a like group named as the one that leaves. So no saddle need be crossed between them.", "centre": "Si3", "centre's_charge": 1.93, "centre's_neighbours": [{"atoms": "Si3–O8", "group": "OH(Si), which leaves", "length_ang": 2.018, "bond_order": 0.31, "charge": -0.83, "hydrogen_bonds_accepted": 0}, {"atoms": "Si3–O2", "group": "O(C)", "length_ang": 1.666, "bond_order": 0.67, "charge": -0.71, "hydrogen_bonds_accepted": 1, "angle_from_the_leaving_atom": 83}, {"atoms": "Si3–O4", "group": "O(Si)", "length_ang": 1.632, "bond_order": 0.73, "charge": -1.01, "hydrogen_bonds_accepted": 0, "angle_from_the_leaving_atom": 88}, {"atoms": "Si3–O6", "group": "O(Si)", "length_ang": 1.642, "bond_order": 0.69, "charge": -1.0, "hydrogen_bonds_accepted": 0, "angle_from_the_leaving_atom": 82}, {"atoms": "Si3–F10", "group": "F", "length_ang": 1.669, "bond_order": 0.55, "charge": -0.61, "hydrogen_bonds_accepted": 0, "angle_from_the_leaving_atom": 177}]}, {"point": "saddle 3", "what": "Between the two ends of its descents, Si3–O8 breaks.", "unstable_mode_per_cm": "86i", "that_mode_mostly_changes": ["Si3–O8"], "free_energy_at_25_C_kJ_per_mol": {"ωB97M-V": 38.7, "PBE0-D3(BJ)": 49.8, "r²SCAN-D4": 46.7, "LC-ωPBE-D3(BJ)": 46.1, "ωB97M-V in C-PCM": 41.3}, "energy_without_thermal_terms_by_ωB97M-V_kJ_per_mol": -39.4, "centre": "Si3", "centre's_charge": 1.94, "centre's_neighbours": [{"atoms": "Si3–O8", "group": "OH(Si), which leaves", "length_ang": 2.191, "bond_order": 0.23, "charge": -0.85, "hydrogen_bonds_accepted": 0}, {"atoms": "Si3–O2", "group": "O(C)", "length_ang": 1.655, "bond_order": 0.68, "charge": -0.72, "hydrogen_bonds_accepted": 1, "angle_from_the_leaving_atom": 81}, {"atoms": "Si3–O4", "group": "O(Si)", "length_ang": 1.621, "bond_order": 0.75, "charge": -1.0, "hydrogen_bonds_accepted": 0, "angle_from_the_leaving_atom": 85}, {"atoms": "Si3–O6", "group": "O(Si)", "length_ang": 1.629, "bond_order": 0.72, "charge": -1.0, "hydrogen_bonds_accepted": 0, "angle_from_the_leaving_atom": 80}, {"atoms": "Si3–F10", "group": "F", "length_ang": 1.652, "bond_order": 0.57, "charge": -0.6, "hydrogen_bonds_accepted": 0, "angle_from_the_leaving_atom": 178}]}, {"point": "the products' complex", "molecules": "Si₃CH₉O₃F + SiH₄O + H₃O⁺ + 3 H₂O", "free_energy_at_25_C_kJ_per_mol": {"ωB97M-V": 20.8, "PBE0-D3(BJ)": 22.4, "r²SCAN-D4": 23.4, "LC-ωPBE-D3(BJ)": 24.3, "ωB97M-V in C-PCM": 24.9}, "energy_without_thermal_terms_by_ωB97M-V_kJ_per_mol": -54.9, "centre": "Si3", "centre's_charge": 2.01, "centre's_neighbours": [{"atoms": "Si3–O8", "group": "OH(Si), which leaves", "length_ang": 3.638, "bond_order": 0, "charge": -0.89, "hydrogen_bonds_accepted": 1}, {"atoms": "Si3–O2", "group": "O(C)", "length_ang": 1.631, "bond_order": 0.71, "charge": -0.73, "hydrogen_bonds_accepted": 1}, {"atoms": "Si3–O4", "group": "O(Si)", "length_ang": 1.602, "bond_order": 0.76, "charge": -1.01, "hydrogen_bonds_accepted": 0}, {"atoms": "Si3–O6", "group": "O(Si)", "length_ang": 1.592, "bond_order": 0.78, "charge": -1.01, "hydrogen_bonds_accepted": 0}, {"atoms": "Si3–F10", "group": "F", "length_ang": 1.609, "bond_order": 0.63, "charge": -0.57, "hydrogen_bonds_accepted": 0}]}], "barrier": {"at_25_C_kJ_per_mol": {"ωB97M-V": 61.8, "PBE0-D3(BJ)": 70.2, "r²SCAN-D4": 61.8, "LC-ωPBE-D3(BJ)": 67.0, "ωB97M-V in C-PCM": 61.5}, "range_over_the_methods_kJ_per_mol": 8.7, "that_range_as_percent_of_ωB97M-V's_barrier": 14, "by_ωB97M-V_it_runs": "from the separate reactants to saddle 1", "its_parts_by_ωB97M-V_kJ_per_mol": {"energy_in_a_vacuum": -72.0, "the_continuum": 63.4, "zero_point_energy": 8.6, "thermal_enthalpy": -1.7, "minus_T_times_entropy": 63.5}, "the_same_rise_by_the_structures'_B3LYP-D4_kJ_per_mol": 65.6}, "rates": [{"celsius": 25, "barrier_by_ωB97M-V_kJ_per_mol": 61.8, "log10_of_the_rate_per_second_with_1_mol_per_L_of_etchant_with_its_parts_together": {"ωB97M-V": 2.0, "PBE0-D3(BJ)": 0.5, "r²SCAN-D4": 2.0, "LC-ωPBE-D3(BJ)": 1.0, "ωB97M-V in C-PCM": 2.0}}, {"celsius": 80, "barrier_by_ωB97M-V_kJ_per_mol": 73.1, "log10_of_the_rate_per_second_with_1_mol_per_L_of_etchant_with_its_parts_together": {"ωB97M-V": 2.1, "PBE0-D3(BJ)": 0.8, "r²SCAN-D4": 2.1, "LC-ωPBE-D3(BJ)": 1.3, "ωB97M-V in C-PCM": 2.1}}], "another_path": {"mechanism": "associative: the centre takes a new group, and the bond breaks afterwards", "points": ["the reactants' complex", "saddle 1", "intermediate 1", {"point": "saddle 4", "what": "Between the two ends of its descents, H27 moves from O2 to O14 and H31 moves from O12 to O4.", "unstable_mode_per_cm": "293i", "that_mode_mostly_changes": ["O12–H31", "O4–H31"], "free_energy_at_25_C_kJ_per_mol": {"ωB97M-V": 46.7, "PBE0-D3(BJ)": 53.2, "r²SCAN-D4": 45.4, "LC-ωPBE-D3(BJ)": 49.7, "ωB97M-V in C-PCM": 54.7}, "energy_without_thermal_terms_by_ωB97M-V_kJ_per_mol": -25.9, "centre": "Si3", "centre's_charge": 1.91, "centre's_neighbours": [{"atoms": "Si3–O8", "group": "O(Si), which leaves", "length_ang": 1.65, "bond_order": 0.7, "charge": -1.01, "hydrogen_bonds_accepted": 0}, {"atoms": "Si3–O2", "group": "O(C)", "length_ang": 1.691, "bond_order": 0.63, "charge": -0.68, "hydrogen_bonds_accepted": 1, "angle_from_the_leaving_atom": 117}, {"atoms": "Si3–O4", "group": "OH(Si)", "length_ang": 1.835, "bond_order": 0.44, "charge": -0.89, "hydrogen_bonds_accepted": 0, "angle_from_the_leaving_atom": 90}, {"atoms": "Si3–O6", "group": "O(Si)", "length_ang": 1.655, "bond_order": 0.68, "charge": -1.0, "hydrogen_bonds_accepted": 0, "angle_from_the_leaving_atom": 122}, {"atoms": "Si3–F10", "group": "F", "length_ang": 1.703, "bond_order": 0.51, "charge": -0.61, "hydrogen_bonds_accepted": 0, "angle_from_the_leaving_atom": 93}], "other_changing_bonds": [{"atoms": "O2–H27", "length_ang": 1.413, "bond_order": 0.24}, {"atoms": "O4–H31", "length_ang": 1.152, "bond_order": 0.47}, {"atoms": "O12–H31", "length_ang": 1.269, "bond_order": 0.36}, {"atoms": "O14–H27", "length_ang": 1.067, "bond_order": 0.58}]}, {"point": "intermediate 3", "what": "an adduct", "molecules": "Si₄CH₁₃O₄F + H₃O⁺ + 3 H₂O", "free_energy_at_25_C_kJ_per_mol": {"ωB97M-V": 40.1, "PBE0-D3(BJ)": 48.4, "r²SCAN-D4": 45.8, "LC-ωPBE-D3(BJ)": 44.3, "ωB97M-V in C-PCM": 47.7}, "energy_without_thermal_terms_by_ωB97M-V_kJ_per_mol": -39.4, "note": "It's the same molecule as intermediate 2, but for its conformer and any protons away from the centre, with a like group named as the one that leaves. So no saddle need be crossed between them.", "centre": "Si3", "centre's_charge": 1.92, "centre's_neighbours": [{"atoms": "Si3–O8", "group": "O(Si), which leaves", "length_ang": 1.635, "bond_order": 0.72, "charge": -1.01, "hydrogen_bonds_accepted": 0}, {"atoms": "Si3–O2", "group": "O(C)", "length_ang": 1.671, "bond_order": 0.66, "charge": -0.71, "hydrogen_bonds_accepted": 1, "angle_from_the_leaving_atom": 118}, {"atoms": "Si3–O4", "group": "OH(Si)", "length_ang": 1.964, "bond_order": 0.34, "charge": -0.84, "hydrogen_bonds_accepted": 0, "angle_from_the_leaving_atom": 89}, {"atoms": "Si3–O6", "group": "O(Si)", "length_ang": 1.648, "bond_order": 0.69, "charge": -1.0, "hydrogen_bonds_accepted": 0, "angle_from_the_leaving_atom": 120}, {"atoms": "Si3–F10", "group": "F", "length_ang": 1.676, "bond_order": 0.54, "charge": -0.62, "hydrogen_bonds_accepted": 0, "angle_from_the_leaving_atom": 94}]}, "intermediate 2", "saddle 3", "the products' complex"], "barrier_at_25_C_kJ_per_mol": {"ωB97M-V": 61.8, "PBE0-D3(BJ)": 70.2, "r²SCAN-D4": 61.8, "LC-ωPBE-D3(BJ)": 67.0, "ωB97M-V in C-PCM": 61.5}}, "net_reaction": {"about": "That bond's reaction with the neutral reagent, between separate molecules in the continuum with no explicit water, each at 1 mol/L but for water, which is pure. Against eight measured equilibria, ωB97M-V's net reactions are 28 kJ/mol (109%) too favourable for the four in which HF replaces a borate's OH, and 6 (47%) off on average for the rest. Against the NBS tables (Wagman et al., J. Phys. Chem. Ref. Data 11, Suppl. 2, 1982), ωB97M-V in SMD hydrates a lone HF 14 kJ/mol (43%) too weakly, and a water 4 kJ/mol (16%) too strongly, which by itself makes the side with HF too high.", "smiles": "CO[Si](O[SiH3])(O[SiH3])O[SiH3] + F >> CO[Si](F)(O[SiH3])O[SiH3] + O[SiH3]", "free_energy_at_25_C_kJ_per_mol": {"ωB97M-V": -27.8, "PBE0-D3(BJ)": -25.6, "r²SCAN-D4": -30.8, "LC-ωPBE-D3(BJ)": -23.4, "CCSD(T)": -27.2, "ωB97M-V in C-PCM": -25.3}, "energy_without_thermal_terms_by_ωB97M-V_kJ_per_mol": -19.4}, "other_saddles_or_held_points": {"about": "These are the structures' own B3LYP-D4 energies, with no thermal terms, above the reactants' complex. None is on the paths above.", "list": [{"between": ["intermediate 2", "an adduct"], "is_a_saddle": true, "energy_kJ_per_mol": 33.5, "changing_bonds_ang": ["O–H 1.24", "O–H 1.18"]}, {"between": ["intermediate 1", "an adduct"], "is_a_saddle": true, "energy_kJ_per_mol": 42.6, "changing_bonds_ang": ["O–H 1.22", "O–H 1.20"]}, {"between": ["intermediate 3", "an adduct"], "is_a_saddle": true, "energy_kJ_per_mol": 44.6, "changing_bonds_ang": ["O–H 1.21", "O–H 1.21"]}, {"between": ["the reactants' complex", "an adduct"], "is_a_saddle": true, "energy_kJ_per_mol": 52.5, "changing_bonds_ang": ["Si–F 2.08", "F–H 1.25", "O–H 1.12"]}]}, "starts_in_the_search": 9527, "series": ["Si(OSiH₃)₂R–OSiH₃, in which what changes is the group R on the centre", "Si(OSiH₃)₂(OCH₃)–OSiH₃ with each etchant"], "structures_ang": {"the separate cluster": ["C -2.039 -2.086 0.802", "O -0.681 -1.730 1.078", "Si 0.052 -0.384 0.533", "O -0.787 0.929 0.980", "Si -1.708 2.225 0.551", "O 1.518 -0.348 1.210", "Si 3.153 -0.297 0.998", "O 0.167 -0.427 -1.084", "Si 0.552 0.275 -2.524", "H -2.269 -3.006 1.355", "H -2.183 -2.268 -0.276", "H -2.727 -1.289 1.127", "H -3.085 2.027 1.058", "H -1.120 3.444 1.151", "H -1.728 2.349 -0.927", "H 3.459 -0.182 -0.449", "H 3.746 -1.539 1.543", "H 3.686 0.878 1.723", "H 1.116 1.626 -2.289", "H 1.551 -0.574 -3.213", "H -0.674 0.378 -3.347"], "the reactants' complex": ["C -2.487 0.864 -1.411", "O -1.315 0.958 -0.574", "Si 0.178 0.462 -1.041", "O 0.652 1.209 -2.386", "Si 0.995 2.539 -3.304", "O 1.135 0.739 0.215", "Si 2.512 1.358 0.886", "O 0.127 -1.141 -1.366", "Si 0.381 -2.104 -2.710", "F -2.616 -1.757 1.727", "O -0.544 -2.561 0.963", "O 1.191 -1.790 2.857", "O -2.001 0.678 1.943", "O 0.061 0.660 3.389", "H -3.330 1.281 -0.847", "H -2.339 1.443 -2.334", "H -2.692 -0.188 -1.660", "H 1.547 2.066 -4.592", "H 1.989 3.377 -2.595", "H -0.249 3.309 -3.530", "H 3.092 0.331 1.779", "H 2.172 2.576 1.652", "H 3.469 1.690 -0.196", "H 0.099 -3.490 -2.283", "H -0.541 -1.687 -3.789", "H 1.786 -1.965 -3.153", "H -1.151 0.691 2.556", "H -1.624 -2.155 1.347", "H -0.300 -2.099 0.129", "H 0.143 -2.302 1.640", "H 2.113 -1.695 2.564", "H 1.223 -2.412 3.602", "H -1.705 0.886 1.003", "H -2.319 -0.286 1.907", "H -0.144 0.738 4.334", "H 0.492 -0.223 3.278"], "saddle 1": ["C -0.984 -2.844 1.331", "O -1.216 -1.746 0.411", "Si -0.559 -0.146 0.673", "O 1.020 -0.521 0.672", "Si 2.386 -0.161 1.551", "O -1.244 0.171 2.090", "Si -1.507 1.342 3.232", "O -1.130 0.495 -0.679", "Si -2.108 1.581 -1.445", "F 0.281 1.983 1.004", "O 1.319 -1.360 -2.149", "O -1.149 -2.457 -1.935", "O 1.522 2.827 -0.802", "O 1.139 1.312 -2.862", "H 0.069 -3.151 1.282", "H -1.240 -2.502 2.340", "H -1.643 -3.667 1.032", "H 3.132 0.936 0.897", "H 2.009 0.211 2.932", "H 3.211 -1.389 1.559", "H -2.427 0.739 4.224", "H -2.148 2.524 2.616", "H -0.242 1.717 3.897", "H -1.446 2.901 -1.512", "H -2.365 1.067 -2.807", "H -3.381 1.696 -0.695", "H 0.905 2.407 0.104", "H 1.485 -1.277 -1.191", "H 1.768 1.489 -3.578", "H 2.077 -1.852 -2.503", "H -1.228 -2.089 -0.632", "H -0.229 -2.184 -2.193", "H 1.404 2.217 -1.614", "H 2.466 2.804 -0.570", "H 1.235 0.351 -2.658", "H -1.183 -3.424 -2.021"], "intermediate 1": ["C -2.151 1.606 -0.736", "O -1.168 0.561 -0.710", "Si 0.692 0.762 -0.416", "O 0.642 2.099 -1.369", "Si 1.706 3.270 -1.836", "O 0.810 -0.750 -1.048", "Si 2.026 -1.765 -1.507", "O 0.352 0.960 1.200", "Si 1.359 1.310 2.480", "F 2.381 0.887 -0.153", "O -2.000 -0.121 2.205", "O -1.760 -2.382 1.099", "O -2.055 -1.816 -1.477", "O 0.611 -3.038 1.848", "H -1.870 2.358 0.010", "H -3.125 1.173 -0.473", "H -2.192 2.064 -1.734", "H 2.279 3.963 -0.658", "H 2.801 2.692 -2.652", "H 0.944 4.241 -2.655", "H 2.857 -2.160 -0.345", "H 1.382 -2.969 -2.082", "H 2.882 -1.123 -2.533", "H 2.103 2.566 2.238", "H 2.299 0.193 2.726", "H 0.472 1.476 3.654", "H -2.967 -1.896 -1.801", "H -1.248 0.371 1.801", "H -1.915 -1.454 1.547", "H -2.800 0.360 1.943", "H -1.841 -2.250 0.107", "H -0.802 -2.660 1.326", "H -1.501 -2.289 -2.120", "H -1.494 -0.300 -1.094", "H 1.091 -3.672 1.290", "H 1.199 -2.269 1.923"], "saddle 2": ["C -0.496 1.964 -1.527", "O -0.527 0.927 -0.532", "Si 0.508 0.788 0.799", "O 2.020 0.191 0.521", "Si 3.488 0.839 0.140", "O -0.062 1.035 2.333", "Si -0.176 2.292 3.395", "O -0.124 -0.927 0.959", "Si -0.920 -1.569 2.292", "F 1.023 2.405 0.656", "O -2.619 -0.385 -0.706", "O 0.392 -2.363 -0.922", "O -2.145 -2.585 -1.963", "O 1.852 -0.885 -2.599", "H -1.194 1.669 -2.322", "H -0.809 2.925 -1.098", "H 0.514 2.059 -1.948", "H 3.993 1.684 1.249", "H 4.420 -0.293 -0.071", "H 3.414 1.649 -1.099", "H 1.168 2.809 3.749", "H -0.836 1.763 4.611", "H -0.996 3.389 2.826", "H -2.178 -0.847 2.564", "H -1.229 -2.961 1.887", "H -0.045 -1.588 3.482", "H -2.247 -2.551 -2.929", "H -3.265 0.162 -1.187", "H 1.487 0.014 -2.637", "H -1.702 0.159 -0.624", "H 0.129 -1.620 0.068", "H -0.470 -2.542 -1.366", "H -2.686 -3.336 -1.667", "H -2.471 -1.245 -1.237", "H 1.851 -1.191 -3.520", "H 0.937 -1.837 -1.576"], "intermediate 2": ["C 0.818 -1.616 -2.461", "O 0.387 -0.873 -1.307", "Si 0.166 -1.527 0.209", "O -1.172 -2.426 0.462", "Si -2.745 -2.351 0.945", "O 0.990 -0.903 1.485", "Si 2.338 -1.263 2.371", "O -0.959 0.123 0.496", "Si -0.828 1.156 1.829", "F 1.179 -2.834 -0.013", "O -2.477 0.973 -1.457", "O 3.003 1.812 0.368", "O -0.733 3.109 -1.332", "O 1.271 1.546 -1.518", "H 0.201 -2.516 -2.592", "H 1.874 -1.905 -2.366", "H 0.692 -0.962 -3.333", "H -2.856 -1.661 2.252", "H -3.564 -1.637 -0.062", "H -3.227 -3.745 1.077", "H 2.525 -0.150 3.329", "H 3.524 -1.378 1.493", "H 2.139 -2.533 3.110", "H -0.981 0.374 3.069", "H -1.960 2.099 1.677", "H 0.446 1.898 1.808", "H -1.482 2.485 -1.473", "H -1.558 0.410 -0.264", "H -3.423 1.017 -1.241", "H -2.419 0.429 -2.260", "H 3.694 2.465 0.171", "H 2.597 2.116 1.196", "H -0.784 3.753 -2.056", "H 0.890 0.609 -1.418", "H 1.941 1.692 -0.759", "H 0.491 2.217 -1.434"], "saddle 3": ["C 0.716 -1.631 -2.503", "O 0.399 -0.916 -1.294", "Si 0.235 -1.633 0.188", "O -1.118 -2.481 0.472", "Si -2.694 -2.353 0.943", "O 1.025 -0.946 1.436", "Si 2.362 -1.205 2.375", "O -1.026 0.127 0.520", "Si -0.872 1.156 1.835", "F 1.240 -2.921 -0.055", "O -2.490 1.014 -1.511", "O 2.997 1.832 0.444", "O -0.685 3.077 -1.339", "O 1.312 1.505 -1.472", "H 0.041 -2.490 -2.629", "H 1.758 -1.979 -2.485", "H 0.573 -0.934 -3.339", "H -2.795 -1.677 2.257", "H -3.483 -1.613 -0.068", "H -3.212 -3.736 1.057", "H 2.490 -0.034 3.270", "H 3.569 -1.336 1.528", "H 2.179 -2.437 3.177", "H -0.959 0.364 3.078", "H -2.009 2.103 1.756", "H 0.398 1.909 1.787", "H -1.441 2.464 -1.495", "H -1.591 0.424 -0.248", "H -3.438 1.109 -1.322", "H -2.438 0.462 -2.308", "H 3.679 2.494 0.245", "H 2.563 2.152 1.252", "H -0.710 3.720 -2.065", "H 0.931 0.570 -1.376", "H 1.965 1.664 -0.700", "H 0.528 2.177 -1.411"], "the products' complex": ["C 0.449 -1.166 -2.672", "O 0.983 -0.929 -1.352", "Si 0.635 -1.813 -0.026", "O -0.940 -1.871 0.259", "Si -2.438 -2.573 0.217", "O 1.483 -1.210 1.179", "Si 2.174 -1.095 2.675", "O -0.727 1.338 1.180", "Si -1.594 0.668 2.421", "F 1.121 -3.320 -0.309", "O -1.722 1.341 -1.322", "O 1.690 2.487 0.940", "O 0.312 2.547 -2.737", "O 2.120 1.450 -1.324", "H -0.644 -1.282 -2.629", "H 0.903 -2.071 -3.102", "H 0.700 -0.296 -3.290", "H -2.885 -2.809 1.607", "H -3.361 -1.645 -0.472", "H -2.352 -3.855 -0.520", "H 2.043 0.305 3.135", "H 3.603 -1.461 2.555", "H 1.487 -2.014 3.610", "H -2.878 0.135 1.907", "H -1.857 1.712 3.441", "H -0.818 -0.423 3.055", "H 0.257 3.510 -2.632", "H -1.097 1.306 0.259", "H -2.583 1.790 -1.341", "H -1.898 0.447 -1.658", "H 2.289 2.218 1.653", "H 0.810 2.077 1.153", "H -0.491 2.183 -2.291", "H 1.772 0.510 -1.274", "H 2.015 1.860 -0.372", "H 1.439 1.950 -1.924"], "saddle 4": ["C 2.313 0.260 1.175", "O 1.208 0.249 0.255", "Si 0.363 -1.126 -0.254", "O -0.921 0.028 -0.875", "Si -1.493 0.108 -2.453", "O 0.485 -1.664 -1.815", "Si 1.342 -2.804 -2.643", "O -0.737 -1.763 0.797", "Si -0.710 -2.900 1.990", "F 1.604 -2.169 0.270", "O -1.039 3.765 -0.035", "O -2.018 1.351 0.830", "O -0.955 0.602 3.164", "O 1.091 2.501 -0.763", "H 3.203 -0.197 0.721", "H 2.519 1.310 1.420", "H 2.049 -0.282 2.094", "H -2.107 -1.168 -2.874", "H -2.536 1.160 -2.401", "H -0.425 0.526 -3.384", "H 0.876 -2.748 -4.048", "H 1.089 -4.157 -2.093", "H 2.795 -2.511 -2.594", "H 0.295 -2.568 3.027", "H -2.059 -2.916 2.604", "H -0.414 -4.243 1.432", "H 1.073 1.513 -0.361", "H -1.559 4.145 -0.764", "H -0.862 4.502 0.573", "H -1.022 1.252 3.882", "H -1.450 0.650 -0.062", "H -1.747 2.281 0.642", "H 0.244 3.012 -0.508", "H -0.004 0.437 3.068", "H -1.626 1.113 1.718", "H 1.135 2.451 -1.735"], "intermediate 3": ["C 1.965 -0.175 2.304", "O 0.977 -0.129 1.260", "Si 0.495 -1.442 0.345", "O -1.068 -0.322 -0.058", "Si -1.653 -0.011 -1.615", "O 0.667 -1.428 -1.293", "Si 1.772 -1.945 -2.408", "O -0.491 -2.539 1.051", "Si -2.075 -2.929 1.276", "F 1.890 -2.330 0.617", "O 1.953 2.069 -2.101", "O -2.111 1.080 1.794", "O 1.007 2.234 0.275", "O -1.338 3.364 0.433", "H 2.971 -0.309 1.883", "H 1.914 0.782 2.840", "H 1.746 -0.993 3.005", "H -2.885 0.778 -1.381", "H -0.697 0.793 -2.400", "H -1.983 -1.279 -2.289", "H 1.922 -3.418 -2.351", "H 3.084 -1.297 -2.170", "H 1.252 -1.545 -3.735", "H -2.796 -2.955 -0.020", "H -2.111 -4.276 1.890", "H -2.728 -1.955 2.182", "H 0.925 1.290 0.658", "H 1.342 1.621 -2.709", "H 2.761 1.530 -2.114", "H 0.098 2.680 0.279", "H -1.478 0.215 0.722", "H -1.909 1.987 1.471", "H -1.842 3.445 -0.394", "H 1.358 2.161 -0.688", "H -1.623 0.986 2.628", "H -1.311 4.258 0.811"]}, "run_times": ["search by a learned potential (OrbMol-v2) plus a model of solvation (36 atoms): 1,262 s on 32 vCPUs (Intel Xeon).", "convergence of saddles, with the descents to their ends, by B3LYP-D4 in C-PCM water, in PySCF, 8 runs (36 atoms): 644 to 1,681 s each on 16 vCPUs (AMD EPYC, Intel Xeon).", "relaxation of the lowest candidates by B3LYP-D4 in C-PCM water, in PySCF, 5 runs (36 atoms): 757 to 1,246 s each on 16 vCPUs (AMD EPYC, Intel Xeon).", "vibrations by B3LYP-D4 in C-PCM water, in PySCF, 9 runs (36 atoms): 1,029 to 1,886 s each on 32 vCPUs (AMD EPYC, Intel Xeon).", "def2-TZVPD single points in PySCF, in four functionals in SMD water, and in ωB97M-V also in C-PCM and a vacuum, 12 runs (36 atoms): 860 to 1,635 s each on 8 vCPUs (AMD EPYC, Intel Xeon).", "search by a learned potential (OrbMol-v2) plus a model of solvation, 3 runs (15 to 21 atoms): 173 to 392 s each on 16 vCPUs (AMD EPYC, Intel Xeon).", "relaxation of the lowest candidates by B3LYP-D4 in C-PCM water, in PySCF, 2 runs (17 to 21 atoms): 207 to 227 s each on 8 vCPUs (AMD EPYC).", "vibrations by B3LYP-D4 in C-PCM water, in PySCF, 2 runs (17 to 21 atoms): 149 to 472 s each on 16 vCPUs (AMD EPYC).", "relaxation of the lowest candidates by B3LYP-D4 in C-PCM water, in PySCF, 3 runs (2 to 15 atoms): 12 to 165 s each on 4 vCPUs (AMD EPYC, Intel Xeon).", "vibrations by B3LYP-D4 in C-PCM water, in PySCF, 3 runs (2 to 15 atoms): 7 to 311 s each on 4 vCPUs (AMD EPYC).", "search by a learned potential (OrbMol-v2) plus a model of solvation, 2 runs (2 to 6 atoms): 11 to 18 s each on 4 vCPUs (AMD EPYC).", "def2-TZVPD single points in PySCF, in four functionals in SMD water, and in ωB97M-V also in C-PCM and a vacuum, 5 runs (2 to 21 atoms): 11 to 458 s each on 4 vCPUs (AMD EPYC, Intel Xeon)."]}